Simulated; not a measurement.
{"formula": "BaWO4", "space_group": "I4_1/a", "property": "the optical frequencies, with the atoms that move in each", "method": {"name": "lattice dynamics at Γ, starting from the crystal as relaxed in PBEsol", "program": "our DFT code", "run_in": "PBEsol", "as_run": ["Our DFT code calculated the vibrations at Γ by perturbation theory in PBEsol, for the relaxed crystal."], "in_general": "The harmonic frequencies at the zone centre of the primitive cell are calculated in the ground state's own method and magnetic order, for a metal or an insulator. They leave out the longitudinal shift, anharmonicity and the rest of the zone, so they can't show that a crystal is stable. Against 15 or more crystals' measurements, r²SCAN's and HSE06's highest frequency was typically 2 or 3% off, more if soft. Our DFT code gives the force constants, or VASP the forces on displaced atoms, from which our own scripts take them. The scripts impose the crystal's symmetry and the acoustic sum rule, and find the modes."}, "notes": ["Our DFT code calculated the vibrations at Γ by perturbation theory in PBEsol, for the relaxed crystal."], "values": {"lowest_optical_vibration_at_Γ_in_cm⁻¹": 59, "highest_vibration_at_Γ_without_the_longitudinal_shift_in_cm⁻¹": 919}, "structure": {"origin_choice": 2, "cell": {"a": 5.605, "c": 12.555}, "sites": [["Ba", "4a", 0, 0.25, 0.125], ["W", "4b", 0, 0.25, 0.625], ["O", "16f", 0.1285, 0.0188, 0.7045]], "relaxed_in": "PBEsol", "starting_structure": "a calculated one from the Materials Project"}, "notes_on_the_results": {"notes": ["Optical vibrations at Γ in cm⁻¹, each with the element that has the largest share of its kinetic energy: 59 (74% W), 77 (×2, 44% W), 100 (×2, 59% Ba), 103 (×2, 50% O), 114 (63% Ba), 129 (89% Ba), 131 (×2, 57% O), 156 (100% O), 193 (×2, 89% O), 202 (100% O), 257 (90% O), 292 (×2, 89% O), 319 (99% O), 322 (100% O), 338 (96% O), 342 (×2, 93% O), 368 (98% O), 378 (100% O), 789 (×2, 88% O), 795 (89% O), 800 (×2, 88% O), 820 (87% O), 919 (100% O), 919 (100% O). In a polar crystal these are the transverse frequencies.", "Each element's frequency in cm⁻¹, if one of its atoms moved in every primitive cell, all in step, with the other atoms held, as a root mean square over sites and directions: Ba 102, W 301 and O 510. The root mean square of all the frequencies at Γ, with the three acoustic ones as zero, is 436 cm⁻¹."]}, "run_times": {"this_calculation": ["Our DFT code, PBEsol DFPT Γ-point phonons with their ground state (12 atoms, 4×4×4 k-mesh): 36 s on 16 vCPUs (AMD EPYC)."]}}